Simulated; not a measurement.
{"formula": "SrRu(PO4)2", "space_group": "C2/m", "property": "refractive index and optical absorption", "method": {"name": "r²SCAN by independent particles, moved to HSE06's gap, without excitons, local fields, phonons or spin–orbit coupling", "program": "dft", "known_error": "We have no test on magnets, and in our tests on 54 other crystals with direct gaps over 1.2 eV, it missed the refractive index measured below the gap by 3% on average."}, "notes": ["The onsets share the error of HSE06's gap. In our one test on a magnet of a 4d or 5d metal HSE06's gap was about 2 eV wider than the measured one, and in 44 magnetic insulators of 3d metals it missed by 0.7 eV on average.", "The remaining notes are on the crystal's structure and ground state.", "r²SCAN can choose the wrong magnetic order, or give one to a crystal that really has none."], "caution": "Some of these results are doubtful; see the notes after them.", "values": {"refractive_index_at_long_wavelengths": 1.89, "electronic_permittivity": 3.58, "refractive_index_at_589_nm": 1.98, "refractive_index_at_589_nm_by_polarisation": {"along c": 1.92, "along b": 2.0, "perpendicular to the bc plane": 2.03}, "birefringence_at_long_wavelengths": 0.058, "birefringence_at_589_nm": 0.104, "abbe_number": null, "onset_of_direct_absorption_at_1_per_μm_eV": 2.47, "onset_above_band_gap_eV": 0.09, "onset_of_direct_absorption_at_10_per_μm_eV": 3.2, "direct_absorption_at_589_nm_per_μm": 0, "efficiency_of_an_ideal_solar_cell_0.5_μm_thick_by_direct_absorption_percent": 8.4}, "structure": {"cell": {"a": 7.968, "b": 5.23, "c": 7.409, "beta": 94.17}, "sites": [["Sr", "2a", 0, 0, 0], ["Ru", "2c", 0, 0, 0.5], ["P", "4i", 0.3694, 0, 0.7122], ["O", "4i", 0.242, 0, 0.5458], ["O", "4i", 0.3013, 0, 0.8964], ["O", "8j", 0.019, 0.2568, 0.3015]], "relaxed_in": "r²SCAN", "starting_structure": "a calculated one, made by putting other elements into a structure from the Materials Project or the Crystallography Open Database and relaxing it with the learned potential PET-OMat"}, "ground_state": {"method": "r²SCAN", "program": "dft", "energy_above_hull_meV_per_atom": 5, "magnetic_order": "antiferromagnetic"}, "notes_on_the_results": {"notes": ["Every transition is moved up by 1.59 eV, which makes the least direct gap 2.39 eV, as in HSE06. That is also its band gap, to within 0.02 eV.", "The transition across r²SCAN's least direct gap is forbidden or nearly so: its Kane energy 2|p|²/m is under 0.01 eV. No transition at that point up to 3.0 eV higher has a mean Kane energy of 1 eV.", "The polarisations' onsets lie close together: their spread, from where one reaches 1 per μm to where all do, is 0.07 eV.", "Up to 9 eV, the mean ε₂, smoothed, has 6 peaks, of which the lowest in energy and the most prominent are 0.39 at 2.6 eV, 1.7 at 3.3 eV, 2.7 at 4.4 eV and 2.4 at 7.7 eV.", "The mean index rises by 0.0604 from 656 to 486 nm, for an Abbe number of 16.3, which doesn't count, since the crystal absorbs at or near those wavelengths.", "Sunlight (AM1.5G) offers 7.7 mA/cm² above the band gap of 2.38 eV, of which a film 500 nm thick on a mirror, with no reflection at its front, absorbs 4.4. With only the radiative loss of a perfect absorber with that gap, a film's efficiency would be 8.4%. That is as uncertain as the absorption near the edge.", "The shift exceeds the gap that it corrects, so the strength of the absorption near the edge is uncertain. Where that absorption is strong, the index is uncertain too, even at long wavelengths. In a magnet one shift for all transitions is crude, and those within an ion's own shell, which colour many such crystals, are missing. Its magnetic order, with its orbitals, has less symmetry than the given structure, and so adds to any difference between polarisations. Domains, or warmth, would average that part out.", "The remaining notes are on the crystal's structure and ground state.", "Without a U, the gap in r²SCAN of a compound with moments on an open d shell can be several times too narrow.", "The ground state leaves out spin–orbit coupling, which is strong on Ru, and can change or remove the moments, and with them the order and any gap."]}, "run_times": {"this_property": ["HSE06 single point with band energies (24 atoms, 30 k-points, bands at 7 k-points, spin-polarised): 59 s on 16 vCPUs (AMD EPYC).", "r²SCAN single point with independent-particle optics, 2 runs (24 atoms, 128 k-points, spin-polarised): 44 s (1 k-point for the optics, 51 empty bands) and 24 min (89 empty bands) on 16 vCPUs (AMD EPYC).", "Together these used 6.7 vCPU-hours."]}}